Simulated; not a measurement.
{"formula": "RaLa2Mn2O7", "space_group": "I4/mmm", "property": "relaxed structure and formation energy", "method": {"name": "r²SCAN+U (U = 1.7 eV on Mn)", "program": "dft", "known_error": "On oxides and halides with a U in our tests, it missed measured formation enthalpies by 0.03 eV per atom and volumes by 1% on average."}, "notes": ["DFT took every step of the relaxation. No distortion of lower symmetry was looked for, except any that an order of spins or orbitals brings, so the crystal may be unstable against one.", "The values with spin–orbit coupling rest on a further run, with no atom moved and the spins started along c. All the others leave it out.", "The hull is built from a list of measured and predicted phases of these elements, in the same method. Most of those were relaxed by a learned potential and then loosely by DFT, which in a few left the potential's cell as it was.", "The energies of the metals with a U, and of O₂, F₂ and Cl₂, each have a shift that is fitted to measured formation enthalpies.", "The states at the Fermi level are averaged over about 0.1 eV.", "A label such as O1 counts that element's sites, in the structure's order.", "The formation energy is relative to bcc Ra, double hcp La, Mn's fitted energy and O₂'s fitted energy.", "Our list of phases has no other structure of this formula, so none was compared.", "Nearly all the compounds of Ra from which the hull is built are copies of like elements' compounds, so a missing competing phase is likelier than usual.", "Radium has no stable isotope, so this crystal is radioactive.", "r²SCAN+U can choose the wrong magnetic order, or give one to a crystal that really has none."], "caution": "Some of these results are doubtful; see the notes after them.", "values": {"formation_energy_eV_per_atom": -2.971, "energy_above_hull_meV_per_atom": 8, "band_gap_eV": 0.0, "states_at_fermi_level_per_eV_per_atom": 0.08, "unenhanced_sommerfeld_coefficient_mJ_per_K2_per_mol_of_atoms": 0.19, "density_g_per_cm3": 7.34, "volume_Å3_per_atom": 13.67, "magnetic_order": "ferromagnetic", "kind_of_order_is_decided_in_this_method": false, "net_moment_μB_per_formula_unit": 8.0, "formation_energy_with_spin_orbit_eV_per_atom": -2.971, "band_gap_with_spin_orbit_eV": 0.0, "states_at_fermi_level_with_spin_orbit_per_eV_per_atom": 0.08, "dimensions_of_bonding": 3, "is_polar": false, "nearest_neighbours_Å": {"Mn–O": 1.99, "La–O": 2.34, "Ra–O": 2.81}, "neighbours": {"Ra": "12 O (4 at 2.81 and 8 at 2.99 Å) [RaO₁₂ cuboctahedron]", "La": "9 O (1 at 2.34, 4 at 2.52 and 4 at 2.85 Å)", "Mn": "6 O (4 at 1.99, 1 at 2.07 and 1 at 2.20 Å) [MnO₆ octahedron, uneven bonds, angles 85 to 95°]", "O1": "2 Mn at 2.07 Å (180° apart) and 4 Ra at 2.81 Å", "O2": "1 Mn at 2.20 Å and 5 La (1 at 2.34 and 4 at 2.85 Å)", "O3": "2 Mn at 1.99 Å (170° apart), 2 La at 2.52 Å and 2 Ra at 2.99 Å"}, "shortest_distances_of_other_pairs_Å": {"La–Mn": 3.3, "Ra–Mn": 3.49, "Ra–La": 3.79, "Ra–Ra": 3.97, "La–La": 3.97, "Mn–Mn": 3.97}, "lowest_mixture_of_other_formulas": [{"formula": "Ra2La2Mn4O11", "space_group": "Cmmm", "share_of_atoms": 0.792, "formation_energy_eV_per_atom": -2.77, "structure_is_by_analogy": true}, {"formula": "La2O3", "space_group": "P-3m1", "share_of_atoms": 0.208, "formation_energy_eV_per_atom": -3.771, "structure_is_from": "the Materials Project"}], "energy_above_that_mixture_meV_per_atom": 8}, "structure": {"cell": {"a": 3.972, "c": 20.803}, "sites": [["Ra", "2a", 0, 0, 0], ["La", "4e", 0, 0, 0.1824], ["Mn", "4e", 0, 0, 0.4006], ["O", "2b", 0, 0, 0.5], ["O", "4e", 0, 0, 0.2947], ["O", "8g", 0, 0.5, 0.1075]], "relaxed_in": "r²SCAN+U (U = 1.7 eV on Mn)", "before_relaxation": {"source": "a guess, made by putting other elements into another crystal's structure, with its cell estimated from like compounds, by learned potentials and a fit to DFT's volumes", "space_group": "I4/mmm", "cell": {"a": 3.931, "c": 20.903}, "sites": [["Ra", "2a", 0, 0, 0], ["La", "4e", 0, 0, 0.1815], ["Mn", "4e", 0, 0, 0.4025], ["O", "2b", 0, 0, 0.5], ["O", "4e", 0, 0, 0.2956], ["O", "8g", 0, 0.5, 0.1048]]}}, "notes_on_the_results": {"notes": ["Through its 12 O, Ra shares faces with 4 Ra, 2 La and 8 Mn, and corners with 4 Ra and 8 La. Through its 9 O, La shares faces with 1 Ra, 4 La and 4 Mn, edges with 4 La, and corners with 4 Ra, 4 La and 1 Mn. Through its 6 O, Mn shares faces with 4 Ra and 4 La, and corners with 1 La and 5 Mn (Mn–O–Mn 170 to 180°).", "The relaxed crystal is itself among the listed phases, one built by analogy with a form of BaNd₂Mn₂O₇.", "The magnetic order is undecided, since the lowest states are too close to rank with confidence.", "The Mn ions lie on a symmetry axis and, by a rough count from the net moment, may have their d level partly filled, and no run started from a Jahn–Teller distortion that alternates from ion to ion. So r²SCAN+U could have missed a gap that needs such a distortion, or an order of the orbitals or charges.", "Occupations of the d shells' natural orbitals, out of 1 for each spin, with U = 1.7 eV on Mn: Mn, majority 1.00, 0.99 × 2, 0.83, 0.71 and minority 0.19, 0.16, 0.08, 0.07 × 2.", "The electrons with a U may settle in several states, and this is the lowest that a search found in this cell.", "The crystal comes out as a metal with its U, which suits insulators: a U favours moments, and an order of charges or orbitals that would open a gap can be missed."]}, "run_times": {"relaxation_and_ground_state": ["r²SCAN+U single point, 7 runs (12 atoms, spin-polarised): from 14 s (64 k-points) to 46 s (243 k-points, light settings) on 4 vCPUs, summing to 3.4 min.", "r²SCAN+U single point, 12 runs (spin-polarised): from 16 s (24 atoms, 100 k-points, light settings) to 2.5 min (48 atoms, 144 k-points, light settings) on 16 vCPUs (Intel Xeon), summing to 8.5 min.", "r²SCAN+U search for the lowest filling of the orbitals, 2 runs (12 atoms, 25 k-points, spin-polarised, light settings): 10 to 17 s each on 4 vCPUs.", "r²SCAN+U relaxation, 4 runs (spin-polarised): from 1.7 min (12 atoms, 784 k-points, 5 steps) to 3.0 min (24 atoms, 392 k-points, 5 steps) on 16 vCPUs (Intel Xeon), summing to 8.7 min.", "r²SCAN+U single point with band energies, 2 runs (12 atoms, 784 k-points, spin-polarised): 27 s (bands at 157 k-points) and 28 s (bands at 7 k-points) on 16 vCPUs.", "r²SCAN+U single point with density of states (12 atoms, 144 k-points, 1,152-point k-mesh for the density of states, spin-polarised): 19 s on 16 vCPUs (Intel Xeon).", "r²SCAN+U+SOC single point with density of states (12 atoms, 144 k-points, 1,152-point k-mesh for the density of states): 2.9 min on 16 vCPUs (Intel Xeon).", "Together these used 5.9 vCPU-hours."]}}